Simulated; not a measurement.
{"formula": "LaMgGa2", "space_group": "Pnma", "property": "relaxed structure and formation energy", "method": {"name": "r²SCAN", "program": "dft", "known_error": "On alloys and other crystals with few anions or none in our tests, it missed measured formation enthalpies by 0.05 eV per atom and volumes by 1.5% on average. Its competing phases and elements may have used any of our builds. Put on one zero, their energies agreed within 0.13 meV per atom in nine of ten, but about one magnetic run in fifty ended in another state."}, "notes": ["A learned potential took the relaxation's first steps, and DFT finished it. No distortion of lower symmetry was looked for, except any that an order of spins or orbitals brings, so the crystal may be unstable against one.", "The hull is built from a list of measured and predicted phases of these elements, in the same method. Most of those were relaxed by a learned potential and then loosely by DFT, which in a few left the potential's cell as it was.", "The states at the Fermi level are averaged over about 0.1 eV.", "A label such as Ga1 counts that element's sites, in the structure's order.", "The formation energy is relative to double hcp La, hcp Mg and α-Ga.", "Our list of phases has no other structure of this formula, so none was compared."], "structure": {"cell": {"a": 7.311, "b": 4.418, "c": 11.692}, "sites": [["La", "4c", 0.1363, 0.25, 0.1423], ["Mg", "4c", 0.1344, 0.25, 0.4423], ["Ga", "4c", 0.0325, 0.25, 0.6675], ["Ga", "4c", 0.1833, 0.25, 0.8573]], "relaxed_in": "r²SCAN", "before_relaxation": {"source": "a calculated one from the Alexandria database", "space_group": "Pnma", "cell": {"a": 7.297, "b": 4.448, "c": 11.729}, "sites": [["La", "4c", 0.1393, 0.25, 0.1434], ["Mg", "4c", 0.1368, 0.25, 0.4428], ["Ga", "4c", 0.0313, 0.25, 0.6678], ["Ga", "4c", 0.1767, 0.25, 0.8615]]}}, "values": {"formation_energy_eV_per_atom": -0.605, "energy_above_hull_meV_per_atom": 29, "cohesive_energy_eV_per_atom": 3.44, "band_gap_eV": 0.0, "states_at_fermi_level_per_eV_per_atom": 0.43, "unenhanced_sommerfeld_coefficient_mJ_per_K2_per_mol_of_atoms": 1.01, "density_g_per_cm3": 5.32, "volume_Å3_per_atom": 23.6, "magnetic_order": "none", "dimensions_of_bonding": 3, "is_polar": false, "nearest_neighbours_Å": {"Ga–Ga": 2.48, "Mg–Ga": 2.74, "La–Ga": 3.22}, "neighbours": {"La": "9 Ga at 3.22 to 3.60 Å and 5 Mg at 3.51 to 3.80 Å", "Mg": "5 Ga (1 at 2.74, 2 at 2.76 and 2 at 2.83 Å), 2 Mg at 3.25 Å and 5 La at 3.51 to 3.80 Å", "Ga1": "2 Ga at 2.48 and 2.57 Å, 3 Mg (1 at 2.74 and 2 at 2.83 Å) and 4 La (2 at 3.29 and 2 at 3.37 Å)", "Ga2": "2 Ga at 2.48 and 2.57 Å, 2 Mg at 2.76 Å and 5 La (2 at 3.22, 1 at 3.35 and 2 at 3.60 Å)"}, "lowest_mixture_of_other_formulas": [{"formula": "LaMg2Ga2", "space_group": "I4/mmm", "share_of_atoms": 0.625, "formation_energy_eV_per_atom": -0.523, "structure_is_from": "OQMD"}, {"formula": "LaGa2", "space_group": "P6/mmm", "share_of_atoms": 0.375, "formation_energy_eV_per_atom": -0.819, "structure_is_from": "the Materials Project"}], "energy_above_that_mixture_meV_per_atom": 29}, "notes_on_the_results": {"notes": ["No lower state came from starting with parallel or opposed spins."]}, "run_times": {"relaxation_and_ground_state": ["The learned potential PET-MAD, first guess at the structure, which DFT may not use (16 atoms): 13 s on 4 vCPUs (AMD EPYC).", "r²SCAN single point, 2 runs (16 atoms): 26 s (96 k-points, light settings) and 49 s (24 k-points, spin-polarised) on 4 vCPUs (Intel Xeon).", "r²SCAN single point, 8 runs: from 12 s (16 atoms, 96 k-points, spin-polarised, light settings) to 30 s (32 atoms, 48 k-points, spin-polarised, light settings) on 16 vCPUs (Intel Xeon), summing to 2.6 min.", "r²SCAN relaxation (16 atoms, 120 k-points, 5 steps): 20 s on 16 vCPUs (Intel Xeon).", "r²SCAN single point with band energies (16 atoms, 120 k-points, bands at 126 k-points): 46 s on 16 vCPUs (Intel Xeon).", "Together these used 65 vCPU-minutes."]}}